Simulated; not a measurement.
{"formula": "Ba2NiOsO6", "space_group": "Fm-3m", "property": "surface energy and work function", "of": {"face": "(1 1 0)", "termination": "2 O, with Ba2NiOsO2 at 1.37 Å beneath it as cut"}, "method": {"name": "r²SCAN on a slab", "program": "dft", "known_error": "In our r²SCAN tests on four faces of Fe and Ni, work functions were 0.25 to 1.0 eV too low, and Fe's mean surface energy matched measurement; other magnets' are untested."}, "notes": ["The slab was started in the crystal's magnetic order, and no other was tried at the face.", "The surface stress is rough: in our test on one face of a metal, it went from 0.8 to 1.9 N/m with the mesh and the thickness.", "The moments are sizes, for each element's outermost atoms, however deep those lie. Each is within a sphere whose radius is about 0.4 of its atom's shortest bond, so a change in that bond at the face changes the value by that alone.", "The cut parts a slightly buckled plane of atoms, and a face that ends in the whole plane can have very different values.", "The cut breaks 26.3 Ba–O (2.84 Å) and 8.8 Ni–O (2.08 Å) bonds per nm², for the two new faces together.", "The slab's atoms weren't shaken in DFT, so any distortion that orders the orbitals at the face may have been missed. In our tests with a U on six faces whose ions have a choice of orbitals, shaking lowered two surface energies, by 12 and 23%.", "The slab is bare and stoichiometric. A learned potential (PET-OMat) chose its cut and starting positions, from which r²SCAN relaxed it. A reconstruction may have been missed, and no other thickness was tried.", "The values leave out spin–orbit coupling.", "The remaining notes are on the crystal's structure and ground state.", "Without a U, r²SCAN can turn an insulating oxide or halide with moments into a metal.", "The magnetic orders were compared without spin–orbit coupling, which is strong on Os, and can change which is lowest.", "r²SCAN can give a metal moments that are too large, or that the real one lacks, and can choose the wrong order."], "caution": "Some of these results are doubtful; see the notes after them.", "structure": {"cell": {"a": 8.035}, "sites": [["Ba", "8c", 0.25, 0.25, 0.25], ["Ni", "4a", 0, 0, 0], ["Os", "4b", 0.5, 0.5, 0.5], ["O", "24e", 0.2592, 0, 0]], "relaxed_in": "r²SCAN", "starting_structure": "a calculated one from the Open Quantum Materials Database", "slab": {"atoms": 40, "thickness_A": 11.4, "surface_cell": {"a": 5.68, "b": 8.04, "gamma": 90.0}}}, "values": {"surface_energy_J_per_m2": 0.96, "work_function_eV": 4.37, "tensile_surface_stress_averaged_over_directions_N_per_m": 0.0, "outer_atoms_move_out_from_slab_middle_A": {"O": -0.13}, "moment_within_spheres_of_topmost_atoms_μB": {"Ni": 1.54, "Os": 0.53}, "their_moment_within_spheres_in_the_crystal_μB": {"Ni": 1.71, "Os": 0.91}}, "ground_state": {"method": "r²SCAN", "program": "dft", "energy_above_hull_meV_per_atom": 0, "magnetic_order": "ferromagnetic"}, "notes_on_the_results": {"notes": ["In r²SCAN+U (U = 2.4 eV on Ni) the crystal is a metal. Here it's relaxed and cut without the U, which our slabs keep only for closed shells, or for magnets with a clear gap. The slab's d or f electrons may still have settled in other orbitals than the crystal's, which isn't checked directly.", "The remaining notes are on the crystal's structure and ground state.", "The Os ions lie on a symmetry axis and, by a rough count from the net moment, may have their d level partly filled. Uniform strains that split it led to no clearly lower state, but no run started from a Jahn–Teller distortion that alternates from ion to ion. So r²SCAN could have missed a gap that needs such a distortion, or an order of the orbitals or charges."]}, "run_times": {"this_property": ["The learned potential PET-OMat, first guess at the structure, which DFT may not use (10 atoms): 10 s on 4 vCPUs (AMD EPYC).", "The learned potential PET-OMat, screening and relaxations of candidate slabs, 3 runs (at most 96 atoms): from 1.7 min (1 face) to 3.1 min (8 faces) on 16 vCPUs (AMD EPYC), summing to 6.5 min.", "r²SCAN relaxation in a fixed cell, 5 runs (spin-polarised, cell with vacuum): from 49 s (40 atoms, 35 k-points, 6 steps) to 3.2 min (60 atoms, 28 k-points, 6 steps) on 16 vCPUs (AMD EPYC), summing to 6.8 min.", "r²SCAN single point, 8 runs (spin-polarised): from 50 s (10 atoms, 1,610 k-points) to 3.5 min (60 atoms, 60 k-points, cell with vacuum) on 16 vCPUs (AMD EPYC), summing to 13 min.", "r²SCAN single point (10 atoms, 1,400 k-points, spin-polarised): 1.9 min on 4 vCPUs (AMD EPYC).", "Together these used 7.2 vCPU-hours.", "These runs were for 5 cuts of its faces together."]}}